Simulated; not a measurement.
{"formula": "C13H8N2O5", "space_group": "P-1", "property": "electric field gradients and quadrupole couplings", "method": {"name": "r²SCAN+rVV10", "program": "dft", "known_error": "In our tests on 74 crystals, 83 quadrupole couplings of various elements lay typically 10% from the measured ones, and within 25% four times in five, though small ones can be far off."}, "notes": ["The gradients are for atoms at rest. Vzz is the tensor's principal value of largest size. A coupling is the size of eQVzz/h, for the isotope's tabulated quadrupole moment Q (Stone, IAEA, INDC(NDS)-0833, 2021). A site's number counts its element's sites in the structure's order.", "Our tests had no ²H, and no ¹⁴N in a molecule. Where water or a CH₃, NH₃ or NH₄ group turns, a measured coupling is an average, and can be far smaller.", "The remaining notes are on the crystal's structure and ground state.", "In a crystal of molecules, the gap in r²SCAN+rVV10 was typically 35 to 45% narrower than by G₀W₀ in our tests."], "values": {"sites": {"C1": {"Vzz_1e21_V_per_m2": 2.36, "asymmetry": 0.32}, "C2": {"Vzz_1e21_V_per_m2": 3.41, "asymmetry": 0.25}, "C3": {"Vzz_1e21_V_per_m2": 3.84, "asymmetry": 0.15}, "C4": {"Vzz_1e21_V_per_m2": 4.67, "asymmetry": 0.11}, "C5": {"Vzz_1e21_V_per_m2": -3.08, "asymmetry": 0.67}, "C6": {"Vzz_1e21_V_per_m2": 3.15, "asymmetry": 0.05}, "C7": {"Vzz_1e21_V_per_m2": 3.79, "asymmetry": 0.29}, "C8": {"Vzz_1e21_V_per_m2": 2.37, "asymmetry": 0.37}, "C9": {"Vzz_1e21_V_per_m2": 3.74, "asymmetry": 0.26}, "C10": {"Vzz_1e21_V_per_m2": 3.93, "asymmetry": 0.1}, "C11": {"Vzz_1e21_V_per_m2": 3.7, "asymmetry": 0.21}, "C12": {"Vzz_1e21_V_per_m2": -3.02, "asymmetry": 0.66}, "C13": {"Vzz_1e21_V_per_m2": 3.14, "asymmetry": 0.11}, "H1": {"Vzz_1e21_V_per_m2": 2.77, "asymmetry": 0.05, "isotope": "2H", "quadrupole_coupling_size_MHz": 0.192, "highest_NQR_line_MHz": 0.146}, "H2": {"Vzz_1e21_V_per_m2": 2.76, "asymmetry": 0.05, "isotope": "2H", "quadrupole_coupling_size_MHz": 0.191, "highest_NQR_line_MHz": 0.145}, "H3": {"Vzz_1e21_V_per_m2": 2.75, "asymmetry": 0.04, "isotope": "2H", "quadrupole_coupling_size_MHz": 0.19, "highest_NQR_line_MHz": 0.145}, "H4": {"Vzz_1e21_V_per_m2": 2.84, "asymmetry": 0.05, "isotope": "2H", "quadrupole_coupling_size_MHz": 0.196, "highest_NQR_line_MHz": 0.15}, "H5": {"Vzz_1e21_V_per_m2": 2.82, "asymmetry": 0.04, "isotope": "2H", "quadrupole_coupling_size_MHz": 0.195, "highest_NQR_line_MHz": 0.148}, "H6": {"Vzz_1e21_V_per_m2": 2.85, "asymmetry": 0.02, "isotope": "2H", "quadrupole_coupling_size_MHz": 0.197, "highest_NQR_line_MHz": 0.149}, "H7": {"Vzz_1e21_V_per_m2": 2.78, "asymmetry": 0.04, "isotope": "2H", "quadrupole_coupling_size_MHz": 0.192, "highest_NQR_line_MHz": 0.146}, "H8": {"Vzz_1e21_V_per_m2": 2.9, "asymmetry": 0.06, "isotope": "2H", "quadrupole_coupling_size_MHz": 0.2, "highest_NQR_line_MHz": 0.153}, "O1": {"Vzz_1e21_V_per_m2": -17.7, "asymmetry": 0.24, "isotope": "17O", "quadrupole_coupling_size_MHz": 11.0, "highest_NQR_line_MHz": 3.26}, "O2": {"Vzz_1e21_V_per_m2": -22.1, "asymmetry": 0.67, "isotope": "17O", "quadrupole_coupling_size_MHz": 13.7, "highest_NQR_line_MHz": 3.83}, "O3": {"Vzz_1e21_V_per_m2": -22.5, "asymmetry": 0.62, "isotope": "17O", "quadrupole_coupling_size_MHz": 13.9, "highest_NQR_line_MHz": 3.91}, "O4": {"Vzz_1e21_V_per_m2": -22.4, "asymmetry": 0.64, "isotope": "17O", "quadrupole_coupling_size_MHz": 13.9, "highest_NQR_line_MHz": 3.89}, "O5": {"Vzz_1e21_V_per_m2": -22.2, "asymmetry": 0.67, "isotope": "17O", "quadrupole_coupling_size_MHz": 13.7, "highest_NQR_line_MHz": 3.84}, "N1": {"Vzz_1e21_V_per_m2": -2.51, "asymmetry": 0.06, "Vzz_axis": "at 62° to its shortest bond (to O)", "isotope": "14N", "quadrupole_coupling_size_MHz": 1.24, "highest_NQR_line_MHz": 0.951}, "N2": {"Vzz_1e21_V_per_m2": -2.47, "asymmetry": 0.07, "Vzz_axis": "at 61° to its shortest bond (to O)", "isotope": "14N", "quadrupole_coupling_size_MHz": 1.22, "highest_NQR_line_MHz": 0.937}}}, "structure": {"cell": {"a": 7.375, "b": 7.867, "c": 10.361, "alpha": 76.57, "beta": 85.62, "gamma": 69.96}, "sites": [["C", "2i", 0.0014, 0.0419, 0.2571], ["C", "2i", 0.0451, 0.2048, 0.2132], ["C", "2i", 0.0827, 0.8936, 0.1942], ["C", "2i", 0.1255, 0.9852, 0.6266], ["C", "2i", 0.1722, 0.2121, 0.1078], ["C", "2i", 0.2049, 0.9078, 0.0866], ["C", "2i", 0.252, 0.0678, 0.0428], ["C", "2i", 0.3067, 0.833, 0.6107], ["C", "2i", 0.3389, 0.4377, 0.4243], ["C", "2i", 0.3911, 0.6825, 0.7145], ["C", "2i", 0.4011, 0.8492, 0.4888], ["C", "2i", 0.4251, 0.2863, 0.5261], ["C", "2i", 0.4338, 0.4514, 0.3035], ["H", "2i", 0.0132, 0.6789, 0.7392], ["H", "2i", 0.0433, 0.7698, 0.2282], ["H", "2i", 0.2024, 0.5404, 0.4406], ["H", "2i", 0.2616, 0.7948, 0.0357], ["H", "2i", 0.3229, 0.6681, 0.8108], ["H", "2i", 0.3388, 0.9656, 0.4077], ["H", "2i", 0.3429, 0.0849, 0.9574], ["H", "2i", 0.372, 0.5667, 0.2217], ["O", "2i", 0.0826, 0.1353, 0.5476], ["O", "2i", 0.1225, 0.5202, 0.0994], ["O", "2i", 0.1856, 0.3968, 0.6726], ["O", "2i", 0.3576, 0.3756, 0.9843], ["O", "2i", 0.3973, 0.1242, 0.7381], ["N", "2i", 0.221, 0.3809, 0.0604], ["N", "2i", 0.329, 0.2686, 0.6546]], "relaxed_in": "r²SCAN+rVV10", "starting_structure": "a measured one from the Crystallography Open Database"}, "ground_state": {"method": "r²SCAN+rVV10", "program": "dft", "energy_above_hull_meV_per_atom": 469, "magnetic_order": "none"}, "notes_on_the_results": {"notes": ["By Löwdin's projections, N1's p orbital along the axis of Vzz holds 1.13 electrons, and the two across it 1.05 each on average; N2's p orbital along the axis of Vzz holds 1.13 electrons, and the two across it 1.06 each on average. These counts move charge from anions to cations, so they compare only between sites with like neighbours, and to about 0.03 electron. In our tests an imbalance of under 0.2 electron followed the gradient poorly."]}, "run_times": {"this_property": ["r²SCAN+rVV10 single point with electric field gradients (56 atoms, 75 k-points): 23 s on 16 vCPUs (AMD EPYC).", "r²SCAN+rVV10 single point (56 atoms, 75 k-points): 35 s on 16 vCPUs (AMD EPYC).", "Together these used 15 vCPU-minutes."]}}